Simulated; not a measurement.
{"step": "AlH(acac)* → AlH* + acac*", "abbreviations": {"acac": "acetylacetonate, C5H7O2"}, "face": "Ni(111)", "about": "Part of a network of reactions for the thermal atomic layer deposition of Ni on itself. The slab was cut from the crystal at rev-vdW-DF2's lattice (a = 3.497 Å), and is 6.1 Å thick, with its lowest 50% of atoms held. It's a magnet in rev-vdW-DF2, with up to 0.7 μB on an atom, and the learned potentials that proposed its structures take no spin. In rev-vdW-DF2's tests of this slab with Cl, CO and an adatom, a finer k-mesh than the energies' moved an energy of adsorption by up to 0.01 eV (0.8%), a wider cell (where the site was the same) by 0.007 eV (0.4%), and more held layers by 0.01 eV (0.6%), where the percentages are of those energies' mean size. r²SCAN+rVV10 makes the clean slab a stronger magnet than rev-vdW-DF2 does (0.81 μB an atom against 0.65), and can stand apart on it: counted from CH₄ and H₂, it puts a C atom 0.48 eV higher, against at most 0.13 on the pure metals without spin.", "method": "Plane-wave PAW DFT in our DFT code. rev-vdW-DF2 made the structures and vibrations, from starts that learned potentials proposed, and r²SCAN+rVV10, optB88-vdW and RPBE are single points on those structures. optB88-vdW is close kin to rev-vdW-DF2, so their agreement shows little, and RPBE has no dispersion, so it binds large fragments too weakly. A star marks what is adsorbed. Each fragment is alone in its cell on a clean face, where a film that grows is crowded and rough. Energies are electronic, with no zero-point energy unless they say so. The slab is Ni64, with its lowest 32 atoms held, in a cell of 0.85 nm² by 22.5 Å, with a dipole correction. Its k-mesh is 2×2 shifted for structures and 3×3 shifted for energies, which are extrapolated from a Gaussian smearing of 0.2 eV. Each energy had a search for lower electronic states. rev-vdW-DF2's also tested for a magnet, and the other methods have spin only where it found one. Wavenumbers are with the slab held still, so by the reduced mass the stretch of a bond to one of its atoms is too low, by up to about half where that atom is much the lighter. Reactants and products are each at their lowest found, and apart, from runs that aren't among those timed here. Atoms count as bonded within 1.22 times the sum of their covalent radii plus 0.1 Å, and hollows of different stacking aren't told apart.", "search": "The learned potential PET-MAD began 192 scans, and refined the lowest, which it also tried at 72 other places. Another learned potential climbed from 32 copies of the lowest tops. DFT tried 2 of the lowest paths, and a lower one may exist. Moves between sites and conformers are taken to be faster than the step. One calculator jumped between all these structures, which is the likely cause of any warning on its trajectory's energy. This is a second and harder search, whose top is given in place of the first one's.", "known_errors": ["Against 15 barriers of small molecules on Ru, Rh, Ir and NiAl, derived from measurements (three are those of functionals that match molecular beams, one of them RPBE), the mean absolute error was 0.41 eV (46% of the mean size) in rev-vdW-DF2, 0.50 (55%) in r²SCAN+rVV10, 0.35 (39%) in optB88-vdW and 0.16 (18%) in RPBE. On average rev-vdW-DF2 put the 7 from the gas 0.56 eV (77%) too low, the 5 splittings on the surface 0.29 eV (31%) too low and the 3 recombinations 0.28 eV (22%) too high. In rev-vdW-DF2, 29 differences between them of over 0.2 eV (0.87 on average) were 58% off, and 86% had the right sign. So rev-vdW-DF2 missed our pass mark (0.2 eV and 25%, with differences under 50% off and 85% right in sign). RPBE met it. Trends between faces are barely tested. No measured case had a halogen, a precursor or a large ligand, or was on Mo or a silicide.", "In all 26 whole reactions that were checked against tabulated enthalpies (of metal halides, carbonyls and RuO₄), all four methods put the way from the gaseous precursor to the film too far uphill, by a mean 1.6 to 1.9 eV a molecule (47% to 57% of the mean size). Their spread doesn't show this error, and how it's shared among the steps is unknown.", "A random 162 steps were searched again on PET-MAD alone, about three times as hard and from another seed. In rev-vdW-DF2 its top was over 0.1 eV lower (about 14% of a typical barrier) in 24, and that much higher in 11. Only 10 of the lower ones were converged saddles that lead to the products, and those were at most 0.5 eV lower.", "As a test of the program alone, VASP made r²SCAN+rVV10 single points on the same structures for 1099 steps of smaller fragments without spin. Its barriers differed from our DFT code's by a mean 0.004 eV (0.6% of their mean size), and by at most 0.03."], "outcome": "The top is a saddle that was converged on DFT's forces, with a negative curvature along its mode. DFT relaxations from its two sides gave the structures before and after it. Those could stop at 0.05 eV/Å, so either may be a shelf and no true minimum.", "top_above_the_reactants_eV": {"rev-vdW-DF2": 1.52, "r²SCAN+rVV10": 1.21, "optB88-vdW": 1.64, "RPBE": 2.53, "range": "1.32 eV, 77% of their mean size (0.43 eV without RPBE)"}, "reaction_energy_eV": {"rev-vdW-DF2": 1.4, "r²SCAN+rVV10": 1.13, "optB88-vdW": 1.53, "RPBE": 2.34, "range": "1.21 eV, 76% of their mean size (0.40 eV without RPBE)", "signs": "agree"}, "rates": {"about": "By transition-state theory, at kT/h over the highest in free energy of the top and the two sides, with no tunnelling, diffusion or count of equivalent paths. Where two fragments meet, a constant is per site, and is to be multiplied by both coverages. The adsorbate's atoms vibrate harmonically on a rigid slab, with imaginary modes and those under 50 cm⁻¹ raised to that, which understates the entropy of what is loosely bound.", "°C": [200, 300, 400], "forward": {"rev-vdW-DF2_zero_point_change_to_the_top_eV": -0.09, "rev-vdW-DF2_prefactor_over_the_top_at_300_°C_per_s": "1.3e+11", "log10_rate_constant_per_s": {"rev-vdW-DF2": [-4.2, -1.5, 0.4], "r²SCAN+rVV10": [-0.9, 1.2, 2.7], "optB88-vdW": [-5.5, -2.6, -0.5], "RPBE": [-15.0, -10.4, -7.2], "range": [14.1, 11.6, 9.9], "range_without_RPBE": [4.6, 3.8, 3.2]}}, "backward": {"rev-vdW-DF2_zero_point_change_to_the_top_eV": -0.01, "rev-vdW-DF2_prefactor_over_the_top_at_300_°C_per_s": "3.0e+12", "log10_rate_constant_per_s": {"rev-vdW-DF2": [11.3, 11.5, 11.7], "r²SCAN+rVV10": [11.7, 11.8, 12.0], "optB88-vdW": [11.4, 11.6, 11.8], "RPBE": [10.5, 10.9, 11.1], "range": [1.2, 0.9, 0.9], "range_without_RPBE": [0.4, 0.3, 0.3]}}}, "in_rev-vdW-DF2": {"apart": {"AlH(acac)*": "Al to 3 Ni; H to 1 Ni", "AlH*": "Al to 3 Ni", "acac*": "C to 1 Ni (×2); O to 2 Ni (×2); C to 2 Ni"}, "along_the_path": {"before": {"eV_against_the_top_on_the_structures_mesh": -1.07, "parting_Al1–O7_Å": 1.82, "bonded": "Al to 3 Ni; C to 1 Ni (×3); O to 1 Ni"}, "top": {"eV_against_the_top_on_the_structures_mesh": 0.0, "parting_Al1–O7_Å": 2.69, "bonded": "Al to 4 Ni; C to 1 Ni (×2); O to 2 Ni (×2); C to 2 Ni"}, "after": {"eV_against_the_top_on_the_structures_mesh": -0.03, "parting_Al1–O7_Å": 3.22, "bonded": "Al to 3 Ni; C to 1 Ni (×2); O to 2 Ni (×2); C to 2 Ni"}}, "at_the_top": {"bonds_to_the_slab_Å": {"Al1–Ni(s)": [2.29, 2.3, 2.65, 2.86], "C6–Ni(s)": [2.01], "O7–Ni(s)": [1.99, 2.14], "C8–Ni(s)": [2.19, 2.23], "C10–Ni(s)": [2.0], "O15–Ni(s)": [1.96, 2.07]}, "own_bonds_Å": {"C2–C6": 1.51, "C6–O7": 1.35, "C6–C8": 1.46, "C8–C10": 1.46, "C10–C11": 1.51, "C10–O15": 1.35, "Al1–H16": 1.59}, "bader_charge_e": 0.11, "bader_charges_e": {"Al1": 1.8, "C2": 0.02, "C6": 0.51, "O7": -1.08, "C8": -0.14, "C10": 0.52, "C11": 0.03, "O15": -1.03}, "work_function_eV": {"clean": 5.33, "with_it": 4.32}, "d_band_centre_of_the_bonded_atoms_when_clean_eV": -1.46, "moment_of_the_cell_μB": {"clean": 41.45, "with_it": 39.71}, "largest_move_of_a_slab_atom_Å": 0.22, "wavenumbers_cm-1": "80i 88 108 123 157 159 184 202 211 230 253 281 325 334 367 384 406 436 460 474 547 613 809 826 890 941 972 988 992 1101 1179 1216 1224 1339 1344 1363 1401 1406 1415 1418 1843 2907 2911 2968 2972 3021 3022 3036", "structure_Å": "Al1 0.00 0.00 1.84; C2 -3.79 2.12 2.94; H3 -3.54 1.76 3.95; H4 -4.75 2.65 2.97; H5 -3.00 2.82 2.62; C6 -3.85 0.93 2.00; O7 -2.67 0.33 1.74; C8 -5.08 0.15 1.95; H9 -5.94 0.65 2.42; C10 -5.16 -1.31 1.98; C11 -6.13 -1.96 2.94; H12 -5.64 -2.03 3.94; H13 -7.05 -1.38 3.04; H14 -6.37 -2.98 2.61; O15 -4.08 -2.05 1.67; H16 0.02 -0.01 3.43; Ni(s) -1.93 1.18 0.10; Ni(s) -0.68 -1.03 -0.09; Ni(s) 0.52 1.23 -0.03; Ni(s) 1.70 -0.94 0.05; Ni(s) -4.48 1.21 0.12; Ni(s) -3.09 -1.04 0.16; Ni(s) -5.75 -0.92 0.11; Ni(s) -4.45 -3.13 0.08"}}, "run_times": ["a search for a fragment's poses with the learned potential PET-MAD (80 atoms): 4,094 s on 16 vCPUs (AMD EPYC 9755).", "a search for a step's saddles with the learned potential PET-MAD (80 atoms): 8,136 s on 16 vCPUs (Intel Xeon 6975P-C).", "rev-vdW-DF2 search for a saddle and its ends in our DFT code, with the learned potential PET-MAD choosing the steps, 2 runs (80 atoms): 436 to 8,246 s each on 16 vCPUs (AMD EPYC 9755).", "rev-vdW-DF2 relaxation of a slab in our DFT code (64 atoms): 78 s on 16 vCPUs (AMD EPYC).", "rev-vdW-DF2 single point on a slab in our DFT code, with a search for lower electronic states, 3 runs (64 to 80 atoms): 145 to 356 s each on 16 vCPUs (AMD EPYC, AMD EPYC 9755, Intel Xeon).", "r²SCAN+rVV10 single point on a slab in our DFT code, with a search for lower electronic states, 2 runs (64 to 80 atoms): 550 to 860 s each on 16 vCPUs (AMD EPYC 9755, Intel Xeon).", "optB88-vdW single point on a slab in our DFT code, with a search for lower electronic states, 2 runs (64 to 80 atoms): 158 to 304 s each on 16 vCPUs (AMD EPYC, AMD EPYC 9755).", "RPBE single point on a slab in our DFT code, with a search for lower electronic states, 2 runs (64 to 80 atoms): 229 to 316 s each on 16 vCPUs (AMD EPYC 9755, Intel Xeon).", "searches for saddles and their ends with a learned potential, and not DFT (80 atoms): 9 s on one shared H100.", "rev-vdW-DF2 force constants of an adsorbate by finite differences in our DFT code, 3 runs (80 atoms): 990 to 1,345 s each on 16 vCPUs (AMD EPYC 9755, Intel Xeon 6975P-C)."]}